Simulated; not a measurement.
{"formula": "ZnCoTi(PO4)3", "space_group": "R3c", "property": "phonon spectrum", "method": {"name": "harmonic phonons by finite displacements in r²SCAN+U", "program": "The DFT code for the forces and phonopy 4.13 for the interpolation, with our own scripts for the force constants and sums", "known_error": "In our tests of r²SCAN on magnetic insulators, mostly with a U, the highest optical frequency at Γ, without any longitudinal shift, was typically 1% from the measured one and at worst 35% (17 crystals), and the entropy, which lacks the spins' part, up to 22% too low (4)."}, "notes": ["The force constants are from frozen waves at 4 distinct wavevectors, on a superlattice that is at least 16 Å across.", "The LO–TO splitting is from Born charges and ε∞ found by perturbation theory with PBEsol+U, on the crystal as relaxed in PBEsol+U, with a U of 3.32 eV on Co, so the longitudinal modes and the highest frequency are less sure than the rest.", "The optical frequencies at Γ are without the shift of the longitudinal modes.", "The sums over the modes are given whether or not the crystal survives to each temperature, and leave out anharmonicity, thermal expansion and the spins' part.", "An instability between the calculated wavevectors could be missed, as could a weak one to a uniform strain.", "The Debye temperature is that of a Debye spectrum with the same mean frequency, and can lie far from the usual one, which rests on the sound waves.", "The dispersion's lines are in the reciprocal axes of the conventional cell, and run from Γ up to the wave that doubles the primitive cell. A point with * is interpolated, which is least sure for the lowest branches, and can make a real mode imaginary. At ζ = 0 the longitudinal modes have their shift for that direction. Only the lowest and the highest modes are listed, and … stands for the rest.", "Wavevectors q are in the reciprocal axes of the conventional cell.", "The remaining notes are on the crystal's structure and ground state.", "In our tests on oxides, the gap in r²SCAN with a U missed measured ones by 0.5 eV on average, and was about as often too wide as too narrow.", "r²SCAN+U can choose the wrong magnetic order, or give one to a crystal that really has none."], "structure": {"cell": {"a": 8.543, "c": 20.397}, "sites": [["Zn", "6a", 0, 0, -0.0002], ["Co", "6a", 0, 0, 0.1409], ["Ti", "6a", 0, 0, 0.3528], ["P", "18b", 0.0388, 0.3717, 0.412], ["O", "18b", 0.0035, 0.191, 0.8067], ["O", "18b", 0.0193, 0.1824, 0.4213], ["O", "18b", 0.1414, 0.4642, 0.3505], ["O", "18b", 0.1669, 0.4833, 0.7392]], "relaxed_in": "r²SCAN+U (U = 2.3 eV on Co and 1.4 eV on Ti)", "starting_structure": "a calculated one from the Alexandria database"}, "values": {"has_imaginary_modes": false, "highest_frequency_cm-1": 1242, "optical_frequencies_at_gamma_cm-1": [73, 73, 87, 87, 92, 92, 99, 99, 108, 126, 140, 153, 153, 162, 162, 169, 169, 174, 179, 185, 188, 200, 200, 204, 219, 219, 243, 243, 247, 251, 251, 251, 265, 265, 267, 269, 269, 279, 279, 288, 288, 304, 329, 329, 346, 346, 347, 365, 365, 369, 375, 375, 389, 435, 435, 437, 445, 445, 445, 456, 456, 464, 470, 519, 519, 530, 530, 533, 541, 541, 541, 553, 559, 559, 575, 631, 647, 647, 664, 664, 687, 919, 919, 928, 928, 956, 956, 964, 964, 973, 998, 998, 1003, 1003, 1015, 1047, 1056, 1056, 1075, 1075, 1076, 1080, 1155, 1183, 1204], "highest_longitudinal_frequency_at_gamma_cm-1": 1241, "frequencies_at_zone_boundary_cm-1": {"q = (0, 0, 3/2)": [56, 56, 56, 56, 92, 92, 92, 92, 111, 111, 111, 111, 121, 121, 141, 141, 173, 173, 186, 186, 186, 186, 187, 187, 216, 216, 216, 216, 216, 216, 240, 240, 240, 240, 249, 249, 277, 277, 277, 277, 285, 285, 300, 300, 300, 300, 318, 318, 355, 355, 355, 355, 400, 400, 400, 400, 418, 418, 447, 447, 448, 448, 448, 448, 474, 474, 528, 528, 528, 528, 538, 538, 559, 559, 559, 559, 569, 569, 652, 652, 652, 652, 675, 675, 922, 922, 922, 922, 965, 965, 965, 965, 1002, 1002, 1002, 1002, 1005, 1005, 1054, 1054, 1062, 1062, 1062, 1062, 1135, 1135, 1230, 1230], "q = (1/2, 0, 1/2)": [58, 58, 73, 73, 77, 77, 89, 89, 100, 100, 112, 112, 129, 129, 160, 160, 166, 166, 173, 173, 182, 182, 187, 187, 204, 204, 212, 212, 228, 228, 231, 231, 242, 242, 248, 248, 271, 271, 276, 276, 291, 291, 304, 304, 318, 318, 337, 337, 350, 350, 358, 358, 367, 367, 405, 405, 435, 435, 440, 440, 447, 447, 458, 458, 467, 467, 520, 520, 530, 530, 538, 538, 548, 548, 560, 560, 568, 568, 646, 646, 657, 657, 670, 670, 922, 922, 938, 938, 959, 959, 979, 979, 984, 984, 1002, 1002, 1012, 1012, 1056, 1056, 1065, 1065, 1069, 1069, 1161, 1161, 1206, 1206], "q = (0, 1/2, 1)": [62, 71, 72, 79, 85, 86, 89, 95, 101, 103, 111, 117, 124, 124, 130, 130, 155, 166, 168, 169, 172, 177, 188, 199, 202, 208, 217, 220, 228, 228, 233, 239, 246, 254, 254, 262, 268, 272, 277, 277, 286, 297, 302, 317, 318, 320, 331, 332, 344, 345, 352, 364, 368, 374, 391, 408, 417, 430, 435, 445, 445, 454, 456, 458, 463, 472, 513, 524, 526, 533, 534, 542, 544, 549, 553, 560, 570, 581, 646, 651, 654, 663, 663, 670, 920, 927, 931, 934, 957, 967, 969, 978, 982, 993, 1003, 1003, 1013, 1021, 1050, 1054, 1065, 1066, 1068, 1069, 1127, 1168, 1204, 1227]}, "dispersion_cm-1": {"(ζ, 0, 0)": {"ζ = 0": [0, 0, 0, 73, 76, 87, 88, 92, 95, 99, 104, 108, 126, 140, 153, 153, 162, 164, "…", 1080, 1155, 1173, 1183, 1204], "ζ = 3/4*": [62, 62, 69, 70, 77, 90, 91, 92, 104, 106, 109, 120, 132, 133, 141, 142, "…", 1072, 1123, 1159, 1212, 1230], "ζ = 3/2": [62, 71, 72, 79, 85, 86, 89, 95, 101, 103, 111, 117, 124, 124, 130, "…", 1069, 1127, 1168, 1204, 1227]}, "(ζ, ζ, 0)": {"ζ = 0": [0, 0, 0, 73, 76, 87, 88, 92, 95, 99, 104, 108, 126, 140, 153, 153, 162, 164, "…", 1080, 1155, 1173, 1183, 1204], "ζ = 1/3*": [57, 63, 65, 67, 76, 82, 87, 93, 95, 98, 105, 114, 127, 133, 141, "…", 1074, 1145, 1169, 1201, 1217], "ζ = 1/2": [62, 71, 72, 79, 85, 86, 89, 95, 101, 103, 111, 117, 124, 124, 130, "…", 1069, 1127, 1168, 1204, 1227]}, "(0, 0, ζ)": {"ζ = 0": [0, 0, 0, 73, 73, 87, 87, 92, 92, 99, 99, 108, 126, 140, 153, 153, 162, 162, 169, 169, 174, 181, 188, 188, "…", 1076, 1082, 1155, 1204, 1241], "ζ = 3/4*": [34, 34, 66, 66, 86, 86, 92, 94, 94, 103, 103, 110, 131, 135, 136, 136, 167, 167, 168, 180, 187, 190, 190, "…", 1071, 1071, 1098, 1159, 1210, 1241], "ζ = 3/2": [56, 56, 56, 56, 92, 92, 92, 92, 111, 111, 111, 111, 121, 121, 141, 141, 173, 173, 186, 186, 186, 186, 187, 187, 216, 216, 216, 216, 216, 216, 240, 240, 240, 240, 249, 249, 277, 277, 277, 277, 285, 285, 300, 300, 300, 300, "…", 1005, 1005, 1054, 1054, 1062, 1062, 1062, 1062, 1135, 1135, 1230, 1230]}}, "density_of_states": {"bin_width_cm-1": 100, "percent_of_modes": [8, 14, 17, 11, 10, 11, 6, 0, 0, 9, 9, 2, 2]}, "mean_frequency_cm-1": 481, "mean_frequency_by_element_cm-1": {"Zn": 131, "Co": 241, "Ti": 335, "P": 635, "O": 504}, "debye_temperature_of_the_mean_frequency_K": 923, "widest_gap_cm-1": 232, "branch_groups": [{"branches": 66, "range_cm-1": [0, 474], "kinetic_energy_percent": {"O": 66}}, {"branches": 12, "range_cm-1": [513, 582], "kinetic_energy_percent": {"O": 61, "P": 33}}, {"branches": 6, "range_cm-1": [631, 687], "kinetic_energy_percent": {"O": 64, "P": 29}}, {"branches": 4, "range_cm-1": [919, 945], "kinetic_energy_percent": {"O": 62, "P": 37}}, {"branches": 10, "range_cm-1": [955, 1021], "kinetic_energy_percent": {"O": 71, "P": 29}}, {"branches": 8, "range_cm-1": [1046, 1173], "kinetic_energy_percent": {"O": 77, "P": 22}}, {"branches": 2, "range_cm-1": [1183, 1242], "kinetic_energy_percent": {"O": 65, "P": 34}}], "zero_point_energy_meV_per_atom": 89.5, "vibrational_free_energy_meV_per_atom": {"50 K": 89, "100 K": 88, "200 K": 80, "298 K": 66, "600 K": -9, "1000 K": -160}, "vibrational_entropy_J_per_K_mol_atoms": {"50 K": 1.2, "100 K": 4.2, "200 K": 10.9, "298 K": 16.7, "600 K": 30.2, "1000 K": 41.8}, "isochoric_heat_capacity_J_per_K_mol_atoms": {"50 K": 2.5, "100 K": 6.6, "200 K": 12.7, "298 K": 16.4, "600 K": 21.6, "1000 K": 23.6}, "isochoric_specific_heat_at_298_K_J_per_g_K": 0.648, "mean_on_site_force_constant_N_per_m": {"Zn": 94, "Co": 264, "Ti": 404, "P": 954, "O": 342}, "rms_displacement_along_one_axis_at_298_K_Å": {"Zn": 0.114, "Co": 0.078, "Ti": 0.07, "P": 0.071, "O": 0.102}, "rms_displacement_along_one_axis_at_0_K_Å": {"Zn": 0.05, "Co": 0.04, "Ti": 0.039, "P": 0.04, "O": 0.06}, "rms_displacement_by_axis_at_298_K_Å": {"Zn": {"c": 0.074, "perpendicular to c": 0.129}, "Co": {"c": 0.069, "perpendicular to c": 0.082}, "Ti": {"c": 0.065, "perpendicular to c": 0.073}, "P": {"c": 0.078, "perpendicular to c": 0.067}, "O": {"c": 0.103, "perpendicular to c": 0.101}}}, "ground_state": {"method": "r²SCAN+U", "program": "dft", "energy_above_hull_meV_per_atom": 35, "magnetic_order": "antiferromagnetic", "kind_of_order_is_decided_in_this_method": false}, "notes_on_the_results": {"notes": ["The zone's boundary is listed only where a wave doubles the cell. The softest mode there has 44% of its kinetic energy on Zn, 33% on O and 12% on P, and moves the atoms mostly perpendicular to c. Zn moves furthest.", "The forces are those of its calculated antiferromagnetic order at 0 K."]}, "run_times": {"this_property": ["r²SCAN+U single point, 163 runs (spin-polarised): from 40 s (36 atoms, 4×4×4 k-mesh) to 8.9 min (72 atoms, 32 k-points) on 16 vCPUs (Intel Xeon), summing to 12 h.", "PBEsol+U single point, 2 runs (36 atoms, 3×3×3 k-mesh, spin-polarised): 58 s each on 4 vCPUs (Intel Xeon).", "PBEsol+U single point (36 atoms, 98 k-points, spin-polarised): 53 s on 16 vCPUs (Intel Xeon).", "PBEsol+U search for the lowest filling of the orbitals (36 atoms, 9 k-points, spin-polarised, light settings): 2.4 min on 4 vCPUs (Intel Xeon).", "PBEsol+U relaxation (36 atoms, 3×3×3 k-mesh, spin-polarised, 6 steps): 35 s on 16 vCPUs (Intel Xeon).", "PBEsol+U single point with band energies, 2 runs (36 atoms, 98 k-points, spin-polarised): 49 s (bands at 26 k-points) and 60 s (bands at 44 k-points) on 16 vCPUs (Intel Xeon).", "PBEsol+U DFPT permittivity and Born charges with their ground state (36 atoms, 4×4×4 k-mesh, further k-points of its own for the field's response, spin-polarised): 5.3 min on 16 vCPUs (Intel Xeon).", "phonopy, phonon spectrum and thermal properties from given force constants (36 atoms): 16 s on 4 vCPUs (Intel Xeon).", "phonopy, phonon density of states from given force constants (36 atoms): 5 s on 4 vCPUs (Intel Xeon).", "phonopy, phonon dispersion from given force constants (36 atoms): 3 s on 4 vCPUs (Intel Xeon).", "Together these used 192 vCPU-hours."]}}